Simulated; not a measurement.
{"film": "amorphous In–Ga oxide (In:Ga = 3:1)", "defect": "an oxygen vacancy", "method": "Plane-wave PAW DFT in VASP 6.6.1, with the potentials In_d, Ga_d_GW, Zn, O and H, at 450 eV, in a periodic amorphous cell of about 72 metal atoms, made self-consistent at the one k-point (¼, ¼, ¼). Each run begins with a rough one in PBEsol, which in a charged cell gives a BRMIX warning, as it starts from neutral atoms. Every run is a single point at a structure that r²SCAN relaxed in our DFT code, in a cell that a learned potential had quenched. A defect's structure is a minimum from a search about one site. It needn't be the lowest there, nor its charge the stable one. The cell has one defect for about 100 O, and a uniform background cancels any charge. Its O are matched to the perfect film's by the least movement, which also names any vacant site, and a distance from the defect is from the nearest of that site and its H. r²SCAN and LAK are meta-GGAs, and HSE06 is a screened hybrid. A shift is a core electron's binding energy, as XPS sees it, less its element's mean in the perfect cell. An initial-state shift has no hole, and is that of the depth of r²SCAN's 1s level, for the metals too. A shift with the hole comes from the cost in total energy of taking an electron from one atom's O 1s, In 3d, Ga 2p or Zn 2p shell and out of the cell, while the valence electrons relax, without spin, and the atoms and the other core electrons are held. That cost less the 1s level's depth is set against its mean over eight O, or two atoms of that metal, drawn at random from the perfect cell, and the difference is added to the initial-state shift. A defect's cell is aligned with the perfect one on the levels of the half of the atoms that lie furthest from the defect. The atoms described are any hydroxyl's O, the nearest metal to any H on metal and, where electrons are trapped, the nearby metal or pair of metals whose spheres gain most s electrons in r²SCAN. Beside an H, those must also match the metals that hold the electrons in our DFT code. If that leaves no O or no metal, the most changed one is added, which is that within 4 Å whose 1s level the defect moves most, up or down. In, Ga and Zn count as bonded to O within 2.65, 2.35 and 2.5 Å, and to H within 2.45, 2.2 and 2.25, and H to O within 1.3.", "film's_making": "The film is modelled by 8 cubic, periodic and stoichiometric cells of 180 atoms, with no surface and no hydrogen of their own. A learned potential cooled each from a melt, at 10 K/ps from 1,900 to 700 K, at no pressure. r²SCAN relaxed the cells to zero pressure, though a cube keeps a shear stress of about 1 GPa, and aged them: it put a vacancy (neutral, and +2) or a proton at each O, or a hydride beside each metal atom, relaxed, undid that and relaxed again, and kept any form that was over 0.04 eV lower with no O–O or metal–metal bond. A wider search can still find lower ones. A sputtered or ALD film isn't made so, and its structure may differ.", "known_errors": "An initial-state shift can have the wrong sign beside a defect: in our first 450 or so defects, r²SCAN's hole added 0.4 to 1.0 eV at a hydroxyl, and took 0.3 to 1.0 eV from a metal with trapped electrons, 0.2 ± 0.1 from a hydride's metal and 0.1 ± 0.2 from an O beside a vacancy. Beside a charged defect that was alone, with no free carriers, the shifts would be roughly 0.2 eV higher for each positive charge and lower for each negative one, which can be 100% of them, and that isn't added. The few drawn atoms leave the zero of the shifts with a hole unsure by about 0.04 eV, or 8% of a shift of 0.5 eV. In five defects' cells, a cutoff of 600 eV or four k-points moved r²SCAN's shifts by at most 0.01 eV, or 2% of their mean size. Between gases, such shifts were within about 5% of those of PySCF with all electrons, though each metal had only two or three gases. No larger cell was tried, and no second code has repeated a film.", "lab_check": "Against hydroxyls' measured O 1s shifts in eight crystalline hydroxides and oxyhydroxides, r²SCAN's were 14% (0.16 eV) off on average, mostly too small, which passes our bar of 25%. LAK's and HSE06's were 12% off. In amorphous InGaZnO₄, ZnGa₂O₄ and ZnAl₂O₄, seven separations of O 1s from a metal's line, less the same in that metal's own oxide, were 92% (0.23 eV) off in r²SCAN, which misses that bar, though the sources themselves scatter by 0.1 to 0.3 eV. The shifts of metal–metal bonds in GaSe and InSe had the right sign and were 33% too small, but are too few for a test. No shift at a vacancy or a hydride was checked.", "series": "XPS shifts: oxygen vacancies in amorphous In–Ga oxide (In:Ga = 3:1)", "cell": {"name": "cell 5, site 89", "atoms_with_no_defect": "In54 Ga18 O108", "side_Å": 13.21, "film's_density_g/cm³": 6.51}, "charge": "0", "metals_about_the_vacant_site_in_the_perfect_film": "In4", "atoms_within_4_Å_of_the_defect_or_described_below,_by_their_numbers_in_this_cell,_xyz_in_Å": "the vacant site: 0.00 0.00 0.00; In 10: 0.72 -0.84 -1.01; In 6: 1.03 1.36 1.33; In 35: -1.66 1.13 -0.89; In 2: -1.21 -1.11 1.84; O 135: -0.76 2.53 0.58; O 85: 0.52 -2.76 -0.40; O 96: -2.61 0.35 1.09; O 79: 2.87 -0.76 -0.60; O 168: -0.52 0.77 2.90; O 111: 2.22 2.34 -0.10; O 99: -2.60 -0.38 -1.93; O 139: 0.25 -0.98 -3.13; O 148: 0.50 -2.06 2.54; O 153: -2.12 -2.53 0.47; O 143: -0.76 1.90 -2.70; O 136: 2.69 0.26 2.22; In 18: -2.07 2.09 2.23; In 23: 3.39 1.19 -1.41; O 122: 1.93 1.81 -2.87", "atoms": [{"line": "O 1s of atom 135", "is": "the most changed O within 4 Å", "neighbours_(and_how_many_O_each_metal_has)": "Ga at 1.98 Å (4 O), In at 2.15 Å (5 O), In at 2.22 Å (5 O), In at 2.27 Å (5 O)", "from_the_defect_Å": 2.7, "in_the_perfect_film": "Ga at 1.93 Å (4 O), In at 2.13 Å (5 O), In at 2.27 Å (6 O), In at 2.29 Å (6 O)", "moved_from_there_Å": 0.09, "initial-state_shift_in_r²SCAN_eV": 0.68, "of_which_the_change_from_the_perfect_film_eV": 0.35, "shift_with_the_hole_eV": {"r²SCAN": 0.47, "LAK": 0.47, "HSE06": 0.48}}, {"line": "In 3d of atom 10", "is": "a metal with a share of the trapped electrons", "neighbours": "O at 2.03, 2.17 and 2.18 Å; nearest metal In at 3.10 Å", "from_the_defect_Å": 1.5, "in_the_perfect_film": "O at 2.02, 2.08, 2.12, 2.15 and 2.27 Å; nearest metal In at 3.29 Å", "moved_from_there_Å": 0.65, "s_electrons_gained_in_r²SCAN": 0.13, "initial-state_shift_in_r²SCAN_eV": 0.64, "of_which_the_change_from_the_perfect_film_eV": 0.52, "shift_with_the_hole_eV": {"r²SCAN": 0.01, "LAK": 0.0, "HSE06": 0.02}}], "other_atoms_within_4_Å": {"columns": "the atom (and its neighbours), its distance from the defect in Å, its initial-state shift in r²SCAN, and the change in that from the perfect film, in eV", "rows": ["In 6 (5 O, was 6 O) 2.16 0.60 0.51", "In 35 (5 O, was 6 O) 2.20 0.44 0.50", "In 2 (5 O, was 6 O) 2.47 0.75 0.36", "O 85 (In3) 2.84 -0.38 0.03", "O 96 (In4) 2.85 0.59 0.30", "O 79 (In3Ga) 3.03 0.43 0.00", "O 168 (In4) 3.04 0.69 0.26", "O 111 (In3) 3.23 -0.04 0.06", "O 99 (In4) 3.26 -0.09 0.16", "O 139 (In4) 3.29 0.50 0.05", "O 148 (In4) 3.31 0.36 0.23", "O 153 (In4) 3.34 0.02 0.13", "O 143 (In4) 3.39 0.03 0.11", "O 136 (In3Ga) 3.49 0.34 0.12", "In 18 (5 O) 3.69 0.54 0.15", "In 23 (5 O) 3.86 0.28 0.02", "O 122 (In4) 3.90 0.01 0.00"]}, "initial-state_shifts_in_r²SCAN_of_the_cell's_107_O": {"mean_change_from_the_perfect_film_of_the_13_within_4_Å_eV": 0.14, "greatest_eV": {"here": 0.94, "at_the_same_sites_in_the_perfect_film": 0.96}, "number_over_+0.8_eV": {"here": 1, "at_the_same_sites_in_the_perfect_film": 1}}, "mean_seconds_for_one_hole_on_16_vCPUs,_with_the_last_two_starting_from_r²SCAN's_orbitals": {"the start in PBEsol": 299, "r²SCAN": 446, "LAK": 753, "HSE06": 2670}, "run_times": ["r²SCAN ground state, with core levels and field gradients, in VASP, 2 runs (179 to 180 atoms): 512 to 562 s each on 16 vCPUs (AMD EPYC, Intel Xeon).", "single points with a core hole in r²SCAN, then LAK, then HSE06, in VASP, 2 runs (179 atoms): 3,507 to 4,832 s each on 16 vCPUs (AMD EPYC, Intel Xeon).", "LAK ground state, with core levels and field gradients, in VASP (179 atoms): 1,007 s on 16 vCPUs (AMD EPYC).", "HSE06 ground state, with core levels and field gradients, in VASP (179 atoms): 2,781 s on 16 vCPUs (Intel Xeon)."]}